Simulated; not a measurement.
{"series": "Core levels after adsorption of SiMe3Cl on the bare (110) faces of zinc-blende semiconductors", "what_changes": "the compound", "about": "These values are gathered from the members' own records, and the series may have further members that aren't given here. A pair of members is compared in the methods that have both. The methods disagree on it if two put it in opposite orders, each by more than any stated margin, and it's otherwise too close to tell if one is within that margin. Signs are counted likewise. A percentage is null where the mean size is within the margin. Agreement between methods doesn't show that they're right.", "quantities": [{"quantity": "Si 2p3/2 binding energy from the clean face's vacuum level, in eV", "methods_and_checks": ["Plane-wave PAW DFT in VASP 6.6.1, as the difference of total energies with and without a core hole, corrected on a surface for the hole's periodic images. Each functional takes the same structure, which r²SCAN+rVV10 in our DFT code relaxed, mostly from a learned potential's proposal. Each element's binding energies are tied to one measured line, so the functionals' agreement on their size shows little, and it's their changes between members that test them. The runs have a frozen core, and on our test molecules r²SCAN's 2p shifts of Al, Si, P and S were on average 6 to 7% larger than all-electron PySCF's, by up to 0.6 eV, and some metals' were off by as large a share or more. A small shift whose initial- and final-state parts nearly cancel can be off by a larger one. A member with unlike atoms of an element gives the sort that its note names. Unless the quantity names an element, that atom can be of another element from one member to the next, as the one that binds comes first. Outside metals each face has its own zero, its vacuum level, so a change of binding energy between faces includes that of their potentials, and spectra wouldn't show it as it stands. Members can differ in their site and coverage, and their own records have the known errors."], "members": [{"member": "bare InP(110)", "note": "2p3/2 of Si in SiMe3Cl, bonded to 3 C and Cl; its sort is unchecked against measurements", "r²SCAN": 106.64, "HSE06": 106.66, "PBEsol": 106.54}, {"member": "bare zinc-blende ZnS(110)", "note": "2p3/2 of Si in SiMe3Cl, bonded to 3 C and Cl; its sort is unchecked against measurements", "r²SCAN": 106.91, "HSE06": 106.95, "PBEsol": 106.82}], "agreement": {"margin": 0.1, "all methods": {"on_each_member's_sign": {"agree": 2, "disagree": 0}, "on_each_pair's_order": {"agree": 1, "disagree": 0}}, "HSE06 against r²SCAN": {"on_each_member's_sign": {"agree": 2, "disagree": 0}, "on_each_pair's_order": {"agree": 1, "disagree": 0}, "mean_difference": 0.03, "mean_absolute_difference_as_percent_of_the_mean_size": 0.0, "mean_absolute_difference_in_changes_between_members_as_percent_of_their_mean_size": 7.4}, "PBEsol against r²SCAN": {"on_each_member's_sign": {"agree": 2, "disagree": 0}, "on_each_pair's_order": {"agree": 1, "disagree": 0}, "mean_difference": -0.095, "mean_absolute_difference_as_percent_of_the_mean_size": 0.1, "mean_absolute_difference_in_changes_between_members_as_percent_of_their_mean_size": 3.7}}}, {"quantity": "shift from free SiMe3Cl's Si bonded to 3 C and Cl, in eV", "methods_and_checks": ["Plane-wave PAW DFT in VASP 6.6.1, as the difference of total energies with and without a core hole, corrected on a surface for the hole's periodic images. Each functional takes the same structure, which r²SCAN+rVV10 in our DFT code relaxed, mostly from a learned potential's proposal. Each element's binding energies are tied to one measured line, so the functionals' agreement on their size shows little, and it's their changes between members that test them. The runs have a frozen core, and on our test molecules r²SCAN's 2p shifts of Al, Si, P and S were on average 6 to 7% larger than all-electron PySCF's, by up to 0.6 eV, and some metals' were off by as large a share or more. A small shift whose initial- and final-state parts nearly cancel can be off by a larger one. A member with unlike atoms of an element gives the sort that its note names. Unless the quantity names an element, that atom can be of another element from one member to the next, as the one that binds comes first. Outside metals each face has its own zero, its vacuum level, so a change of binding energy between faces includes that of their potentials, and spectra wouldn't show it as it stands. Members can differ in their site and coverage, and their own records have the known errors."], "members": [{"member": "bare InP(110)", "note": "2p3/2 of Si in SiMe3Cl, bonded to 3 C and Cl; counted from free SiMe3Cl's Si bonded to 3 C and Cl; its sort is unchecked against measurements", "r²SCAN": -0.28, "HSE06": -0.29, "PBEsol": -0.36}, {"member": "bare zinc-blende ZnS(110)", "note": "2p3/2 of Si in SiMe3Cl, bonded to 3 C and Cl; counted from free SiMe3Cl's Si bonded to 3 C and Cl; its sort is unchecked against measurements", "r²SCAN": 0.0, "HSE06": 0.0, "PBEsol": -0.07}], "agreement": {"margin": 0.1, "all methods": {"on_each_member's_sign": {"agree": 1, "disagree": 0, "too_close_to_tell": 1}, "on_each_pair's_order": {"agree": 1, "disagree": 0}}, "HSE06 against r²SCAN": {"on_each_member's_sign": {"agree": 1, "disagree": 0, "too_close_to_tell": 1}, "on_each_pair's_order": {"agree": 1, "disagree": 0}, "mean_difference": -0.005, "mean_absolute_difference_as_percent_of_the_mean_size": 3.6, "mean_absolute_difference_in_changes_between_members_as_percent_of_their_mean_size": 3.6}, "PBEsol against r²SCAN": {"on_each_member's_sign": {"agree": 1, "disagree": 0, "too_close_to_tell": 1}, "on_each_pair's_order": {"agree": 1, "disagree": 0}, "mean_difference": -0.075, "mean_absolute_difference_as_percent_of_the_mean_size": 53.6, "mean_absolute_difference_in_changes_between_members_as_percent_of_their_mean_size": 3.6}}}, {"quantity": "Cl 2p3/2 binding energy from the clean face's vacuum level, in eV", "methods_and_checks": ["Plane-wave PAW DFT in VASP 6.6.1, as the difference of total energies with and without a core hole, corrected on a surface for the hole's periodic images. Each functional takes the same structure, which r²SCAN+rVV10 in our DFT code relaxed, mostly from a learned potential's proposal. Each element's binding energies are tied to one measured line, so the functionals' agreement on their size shows little, and it's their changes between members that test them. The runs have a frozen core, and on our test molecules r²SCAN's 2p shifts of Al, Si, P and S were on average 6 to 7% larger than all-electron PySCF's, by up to 0.6 eV, and some metals' were off by as large a share or more. A small shift whose initial- and final-state parts nearly cancel can be off by a larger one. A member with unlike atoms of an element gives the sort that its note names. Unless the quantity names an element, that atom can be of another element from one member to the next, as the one that binds comes first. Outside metals each face has its own zero, its vacuum level, so a change of binding energy between faces includes that of their potentials, and spectra wouldn't show it as it stands. Members can differ in their site and coverage, and their own records have the known errors."], "members": [{"member": "bare InP(110)", "note": "2p3/2 of Cl in SiMe3Cl, bonded to Si, and to In of the surface; its sort is unchecked against measurements", "r²SCAN": 204.91, "HSE06": 204.86, "PBEsol": 204.83}, {"member": "bare zinc-blende ZnS(110)", "note": "2p3/2 of Cl in SiMe3Cl, bonded to Si, and to Zn of the surface; its sort is unchecked against measurements", "r²SCAN": 205.26, "HSE06": 205.23, "PBEsol": 205.19}], "agreement": {"margin": 0.1, "all methods": {"on_each_member's_sign": {"agree": 2, "disagree": 0}, "on_each_pair's_order": {"agree": 1, "disagree": 0}}, "HSE06 against r²SCAN": {"on_each_member's_sign": {"agree": 2, "disagree": 0}, "on_each_pair's_order": {"agree": 1, "disagree": 0}, "mean_difference": -0.04, "mean_absolute_difference_as_percent_of_the_mean_size": 0.0, "mean_absolute_difference_in_changes_between_members_as_percent_of_their_mean_size": 5.7}, "PBEsol against r²SCAN": {"on_each_member's_sign": {"agree": 2, "disagree": 0}, "on_each_pair's_order": {"agree": 1, "disagree": 0}, "mean_difference": -0.075, "mean_absolute_difference_as_percent_of_the_mean_size": 0.0, "mean_absolute_difference_in_changes_between_members_as_percent_of_their_mean_size": 2.9}}}, {"quantity": "shift from free SiMe3Cl's Cl bonded to Si, in eV", "methods_and_checks": ["Plane-wave PAW DFT in VASP 6.6.1, as the difference of total energies with and without a core hole, corrected on a surface for the hole's periodic images. Each functional takes the same structure, which r²SCAN+rVV10 in our DFT code relaxed, mostly from a learned potential's proposal. Each element's binding energies are tied to one measured line, so the functionals' agreement on their size shows little, and it's their changes between members that test them. The runs have a frozen core, and on our test molecules r²SCAN's 2p shifts of Al, Si, P and S were on average 6 to 7% larger than all-electron PySCF's, by up to 0.6 eV, and some metals' were off by as large a share or more. A small shift whose initial- and final-state parts nearly cancel can be off by a larger one. A member with unlike atoms of an element gives the sort that its note names. Unless the quantity names an element, that atom can be of another element from one member to the next, as the one that binds comes first. Outside metals each face has its own zero, its vacuum level, so a change of binding energy between faces includes that of their potentials, and spectra wouldn't show it as it stands. Members can differ in their site and coverage, and their own records have the known errors."], "members": [{"member": "bare InP(110)", "note": "2p3/2 of Cl in SiMe3Cl, bonded to Si, and to In of the surface; counted from free SiMe3Cl's Cl bonded to Si; its sort is unchecked against measurements", "r²SCAN": -0.41, "HSE06": -0.44, "PBEsol": -0.49}, {"member": "bare zinc-blende ZnS(110)", "note": "2p3/2 of Cl in SiMe3Cl, bonded to Si, and to Zn of the surface; counted from free SiMe3Cl's Cl bonded to Si; its sort is unchecked against measurements", "r²SCAN": -0.06, "HSE06": -0.07, "PBEsol": -0.13}], "agreement": {"margin": 0.1, "all methods": {"on_each_member's_sign": {"agree": 1, "disagree": 0, "too_close_to_tell": 1}, "on_each_pair's_order": {"agree": 1, "disagree": 0}}, "HSE06 against r²SCAN": {"on_each_member's_sign": {"agree": 1, "disagree": 0, "too_close_to_tell": 1}, "on_each_pair's_order": {"agree": 1, "disagree": 0}, "mean_difference": -0.02, "mean_absolute_difference_as_percent_of_the_mean_size": 8.5, "mean_absolute_difference_in_changes_between_members_as_percent_of_their_mean_size": 5.7}, "PBEsol against r²SCAN": {"on_each_member's_sign": {"agree": 1, "disagree": 0, "too_close_to_tell": 1}, "on_each_pair's_order": {"agree": 1, "disagree": 0}, "mean_difference": -0.075, "mean_absolute_difference_as_percent_of_the_mean_size": 31.9, "mean_absolute_difference_in_changes_between_members_as_percent_of_their_mean_size": 2.9}}}, {"quantity": "C 1s binding energy from the clean face's vacuum level, in eV", "methods_and_checks": ["Plane-wave PAW DFT in VASP 6.6.1, as the difference of total energies with and without a core hole, corrected on a surface for the hole's periodic images. Each functional takes the same structure, which r²SCAN+rVV10 in our DFT code relaxed, mostly from a learned potential's proposal. Each element's binding energies are tied to one measured line, so the functionals' agreement on their size shows little, and it's their changes between members that test them. The runs have a frozen core, and on our test molecules r²SCAN's 2p shifts of Al, Si, P and S were on average 6 to 7% larger than all-electron PySCF's, by up to 0.6 eV, and some metals' were off by as large a share or more. A small shift whose initial- and final-state parts nearly cancel can be off by a larger one. A member with unlike atoms of an element gives the sort that its note names. Unless the quantity names an element, that atom can be of another element from one member to the next, as the one that binds comes first. Outside metals each face has its own zero, its vacuum level, so a change of binding energy between faces includes that of their potentials, and spectra wouldn't show it as it stands. Members can differ in their site and coverage, and their own records have the known errors."], "members": [{"member": "bare InP(110)", "note": "1s of C in SiMe3Cl, bonded to 3 H and Si; its sort is unchecked against measurements", "r²SCAN": 289.88, "HSE06": 289.89, "PBEsol": 289.87}, {"member": "bare zinc-blende ZnS(110)", "note": "1s of C in SiMe3Cl, bonded to 3 H and Si; its sort is unchecked against measurements", "r²SCAN": 290.11, "HSE06": 290.13, "PBEsol": 290.1}], "agreement": {"margin": 0.1, "all methods": {"on_each_member's_sign": {"agree": 2, "disagree": 0}, "on_each_pair's_order": {"agree": 1, "disagree": 0}}, "HSE06 against r²SCAN": {"on_each_member's_sign": {"agree": 2, "disagree": 0}, "on_each_pair's_order": {"agree": 1, "disagree": 0}, "mean_difference": 0.015, "mean_absolute_difference_as_percent_of_the_mean_size": 0.0, "mean_absolute_difference_in_changes_between_members_as_percent_of_their_mean_size": 4.3}, "PBEsol against r²SCAN": {"on_each_member's_sign": {"agree": 2, "disagree": 0}, "on_each_pair's_order": {"agree": 1, "disagree": 0}, "mean_difference": -0.01, "mean_absolute_difference_as_percent_of_the_mean_size": 0.0, "mean_absolute_difference_in_changes_between_members_as_percent_of_their_mean_size": 0.0}}}, {"quantity": "shift from free SiMe3Cl's C bonded to 3 H and Si, in eV", "methods_and_checks": ["Plane-wave PAW DFT in VASP 6.6.1, as the difference of total energies with and without a core hole, corrected on a surface for the hole's periodic images. Each functional takes the same structure, which r²SCAN+rVV10 in our DFT code relaxed, mostly from a learned potential's proposal. Each element's binding energies are tied to one measured line, so the functionals' agreement on their size shows little, and it's their changes between members that test them. The runs have a frozen core, and on our test molecules r²SCAN's 2p shifts of Al, Si, P and S were on average 6 to 7% larger than all-electron PySCF's, by up to 0.6 eV, and some metals' were off by as large a share or more. A small shift whose initial- and final-state parts nearly cancel can be off by a larger one. A member with unlike atoms of an element gives the sort that its note names. Unless the quantity names an element, that atom can be of another element from one member to the next, as the one that binds comes first. Outside metals each face has its own zero, its vacuum level, so a change of binding energy between faces includes that of their potentials, and spectra wouldn't show it as it stands. Members can differ in their site and coverage, and their own records have the known errors."], "members": [{"member": "bare InP(110)", "note": "1s of C in SiMe3Cl, bonded to 3 H and Si; counted from free SiMe3Cl's C bonded to 3 H and Si; its sort is unchecked against measurements", "r²SCAN": -0.26, "HSE06": -0.28, "PBEsol": -0.32}, {"member": "bare zinc-blende ZnS(110)", "note": "1s of C in SiMe3Cl, bonded to 3 H and Si; counted from free SiMe3Cl's C bonded to 3 H and Si; its sort is unchecked against measurements", "r²SCAN": -0.04, "HSE06": -0.04, "PBEsol": -0.09}], "agreement": {"margin": 0.1, "all methods": {"on_each_member's_sign": {"agree": 1, "disagree": 0, "too_close_to_tell": 1}, "on_each_pair's_order": {"agree": 1, "disagree": 0}}, "HSE06 against r²SCAN": {"on_each_member's_sign": {"agree": 1, "disagree": 0, "too_close_to_tell": 1}, "on_each_pair's_order": {"agree": 1, "disagree": 0}, "mean_difference": -0.01, "mean_absolute_difference_as_percent_of_the_mean_size": 6.7, "mean_absolute_difference_in_changes_between_members_as_percent_of_their_mean_size": 9.1}, "PBEsol against r²SCAN": {"on_each_member's_sign": {"agree": 1, "disagree": 0, "too_close_to_tell": 1}, "on_each_pair's_order": {"agree": 1, "disagree": 0}, "mean_difference": -0.055, "mean_absolute_difference_as_percent_of_the_mean_size": 36.7, "mean_absolute_difference_in_changes_between_members_as_percent_of_their_mean_size": 4.5}}}, {"quantity": "shift from the substrate's own line, of a surface atom that the species has changed, in eV", "methods_and_checks": ["Plane-wave PAW DFT in VASP 6.6.1, as the difference of total energies with and without a core hole, corrected on a surface for the hole's periodic images. Each functional takes the same structure, which r²SCAN+rVV10 in our DFT code relaxed, mostly from a learned potential's proposal. Each element's binding energies are tied to one measured line, so the functionals' agreement on their size shows little, and it's their changes between members that test them. The runs have a frozen core, and on our test molecules r²SCAN's 2p shifts of Al, Si, P and S were on average 6 to 7% larger than all-electron PySCF's, by up to 0.6 eV, and some metals' were off by as large a share or more. A small shift whose initial- and final-state parts nearly cancel can be off by a larger one. A member with unlike atoms of an element gives the sort that its note names. Unless the quantity names an element, that atom can be of another element from one member to the next, as the one that binds comes first. Outside metals each face has its own zero, its vacuum level, so a change of binding energy between faces includes that of their potentials, and spectra wouldn't show it as it stands. Members can differ in their site and coverage, and their own records have the known errors."], "members": [{"member": "bare InP(110)", "note": "3d5/2 of surface In bonded to 3 P, and to Cl of the species; its sort is unchecked against measurements", "r²SCAN": 0.25, "HSE06": 0.26, "PBEsol": 0.21}, {"member": "bare zinc-blende ZnS(110)", "note": "2p3/2 of surface Zn bonded to 3 S, and to Cl of the species; its sort is unchecked against measurements", "r²SCAN": 0.06, "HSE06": 0.06, "PBEsol": 0.06}], "agreement": {"margin": 0.1, "all methods": {"on_each_member's_sign": {"agree": 1, "disagree": 0, "too_close_to_tell": 1}, "on_each_pair's_order": {"agree": 1, "disagree": 0}}, "HSE06 against r²SCAN": {"on_each_member's_sign": {"agree": 1, "disagree": 0, "too_close_to_tell": 1}, "on_each_pair's_order": {"agree": 1, "disagree": 0}, "mean_difference": 0.005, "mean_absolute_difference_as_percent_of_the_mean_size": 3.2, "mean_absolute_difference_in_changes_between_members_as_percent_of_their_mean_size": 5.3}, "PBEsol against r²SCAN": {"on_each_member's_sign": {"agree": 1, "disagree": 0, "too_close_to_tell": 1}, "on_each_pair's_order": {"agree": 1, "disagree": 0}, "mean_difference": -0.02, "mean_absolute_difference_as_percent_of_the_mean_size": 12.9, "mean_absolute_difference_in_changes_between_members_as_percent_of_their_mean_size": 21.1}}}]}